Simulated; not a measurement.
{"formula": "La4CuN2", "space_group": "Cmcm", "property": "orbital make-up of the electronic states", "method": {"name": "r²SCAN, with Löwdin's projections of the states", "program": "our DFT code", "known_error": "In our tests on 61 crystals, our DFT code and VASP agreed within 0.05 eV on a centre and 1 point on a share nine times in ten, but another choice of orbitals often changes a share by 10 to 60% of itself, and typically moves a centre by 0.1 eV, or by 0.3 for an early metal's d and 0.7 for a metal's p."}, "notes": ["Our DFT code projects the states on free atoms' orbitals, made orthogonal by Löwdin's method, and our own script averages over energy, so counts and shares are approximate.", "A shell's centre is the mean energy of the middle 80% of its filled states, over all its element's atoms, and its marks are the means around their 10% and 90% points. Its count includes its share of the bonds, so a formally empty shell has one too.", "What a shell has below the lowest energy that is counted, as in the 2s bands of N, O and F, is left out, so its count can be short.", "Energies are from the Fermi level, and states are counted down to −12 eV. A shell may have gaps between its marks, so its centre is a mean and needn't be a level. Weight in a distant band can pull a mark far out, and the centre too.", "Densities of states are of both spins, and are converged to about 5%, except beside narrow peaks and in dips. Those at the Fermi level are averaged over about 0.1 eV, so beside a steep edge they take in its tail.", "The rest of the states lies in shells that aren't named, such as most elements' outer s, or in no orbital, as between the atoms. Most metals' empty p shells aren't projected on, so their neighbours' counts and shares take in part of that weight.", "The d shell of La is wide enough to take in part of the neighbours' states, so its weight in the filled states and at the Fermi level can be too high.", "The f shell of La is empty in the free atom, so its count is mixed in from other states, and its weight in the filled states and at the Fermi level depends much on the projection.", "The remaining notes are on the crystal's structure and ground state.", "r²SCAN can give a metal moments that are too large, or that the real one lacks, and can choose the wrong order."], "caution": "The crystal's structure or ground state is in some doubt; see the notes after the results.", "values": {"filled_shells": {"La 5d": {"electrons_per_atom": 1.9, "centre_eV": -1.9, "lower_mark_eV": -3.6, "upper_mark_eV": -0.2}, "La 4f": {"electrons_per_atom": 0.2, "centre_eV": -1.98, "lower_mark_eV": -3.3, "upper_mark_eV": -0.3}, "Cu 3d": {"electrons_per_atom": 9.7, "centre_eV": -3.2, "lower_mark_eV": -3.4, "upper_mark_eV": -2.9}, "N 2p": {"electrons_per_atom": 3.9, "centre_eV": -2.82, "lower_mark_eV": -3.6, "upper_mark_eV": -2.1}}, "states_at_the_fermi_level_per_eV_per_atom": 0.61, "mean_states_per_eV_per_atom_in_ranges_from_the_fermi_level": {"−1.5 to 0 eV": 0.48, "−0.3 to 0 eV": 0.64, "0 to 0.3 eV": 0.69, "0 to 1.5 eV": 0.77}, "shares_at_the_fermi_level_percent": {"La 5d": 72, "La 4f": 7, "N 2p": 5, "Cu 3d": 2, "the rest": 15}, "states_at_the_fermi_level_per_eV_per_atom_of_its_element": {"La 5d": 0.77, "La 4f": 0.071, "Cu 3d": 0.07, "N 2p": 0.1}}, "structure": {"cell": {"a": 3.746, "b": 12.619, "c": 13.652}, "sites": [["La", "4a", 0, 0, 0], ["La", "4c", 0, 0.4345, 0.25], ["La", "8f", 0, 0.2638, 0.6098], ["Cu", "4c", 0, 0.1078, 0.25], ["N", "8f", 0, 0.3592, 0.0499]], "relaxed_in": "r²SCAN", "starting_structure": "a calculated one from the Alexandria database"}, "ground_state": {"method": "r²SCAN", "program": "our DFT code", "energy_above_hull_meV_per_atom": 86, "magnetic_order": "ferromagnetic", "kind_of_order_is_decided_in_this_method": false}, "notes_on_the_results": {"notes": ["Within 1.5 eV of the Fermi level the density of states, per eV and atom and averaged over about 0.1 eV, is highest (0.98) at +1.40 eV. Unaveraged, it is under 0.002, as in a gap or a very light band, from about −1.78 to −1.33 eV.", "The remaining notes are on the crystal's structure and ground state.", "The magnetic order is undecided, since the lowest states are too close to rank with confidence."]}, "run_times": {"this_property": ["Our DFT code, r²SCAN single point with density of states, 2 runs (14 atoms, 1,620-point k-mesh for the density of states, spin-polarised): 1.8 min (300 k-points) and 4.0 min (900 k-points) on 16 vCPUs (AMD EPYC)."]}}